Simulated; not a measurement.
{"material": "amorphous Ti₀.₇Al₀.₃O₁.₁₃N₀.₄₈ on GaN", "family": "amorphous insulators on GaN and silicon carbide", "design": {"channel": "GaN", "host": "Ti", "guest": "Al", "share": 0.3, "nitrogen": 0.3}, "what": "one periodic stack of amorphous Ti₀.₇Al₀.₃O₁.₁₃N₀.₄₈ and GaN(0001), with two interfaces", "formula": "Al14Ga120Ti32H18N144O58", "method": "Quenched from the melt with the learned potential PET-MAD, and partly relaxed in r²SCAN with the channel's inner planes held. The barriers use this stack's line-up, HSE06 edges for the channel, and dielectric-dependent PBE0 edges for the vibrating glass. The channel is two mirrored halves, whose backs are capped with hydrogen and face each other across a gap.", "check_against_measurements": {"summary": "Barriers for holes were compared with 18 photoemission values from three groups, mostly of simple oxides on GaN. A change of insulator within one group's values was 0.63 eV off, against 1.03 eV for predicting no change, but among the metal oxides alone it was hardly better than predicting no change. Barriers for electrons failed the same check (1.6 eV off, no better than no change), and oxynitrides, the interface's own dipole and the other properties are unchecked.", "properties": {"barrier for holes": {"bar": "missed, with an error in a change of 0.63 eV, where 0.5 was allowed and predicting no change gives 1.03", "least_change_taken_as_resolved": "0.65 eV"}}, "failed": {"barrier for electrons": "an error in a change of 1.63 eV, against a bar of 0.50 and 1.60 for predicting no change"}}, "known_limit": "Against 12 measured cases on GaN and SiC, ten of this method's conduction edges were within about 0.8 eV, as often high as low. MgO's was about 3 eV too low, and that of an oxide of Al and Ti 1.5 eV too high. So a change in the barrier for electrons between insulators was no better than predicting none.", "caveats": ["By our own rule, a cell is partly crystallised if its cations' strongest Bragg peak is over half a perfect crystal's. Glassy ones have 0.15 to 0.4 of it, and some lie between.", "The hybrid's gaps of these glasses can miss those of real films by about 2 eV either way. Silica's is 9.9 eV against a measured 8.9 (Afanas'ev and Stesmans, 2000), and MgO's barriers on GaN are 2.3 eV for holes and 0.1 for electrons, against a measured 1.2 and 2.8 (Supardan and colleagues, 2019)."], "why_null": "On GaN, this method put the conduction edge about 3 eV too low for MgO, and 1.5 eV too high for an oxide of Al and Ti, so it gives no barrier for electrons for insulators like those.", "against_photoemission": "This very pair wasn't compared. In the check's TiO₂ on GaN, the insulator's conduction edge over the channel's valence edge is 0.53 eV above one group's measured value, and the barrier for holes is 0.34 eV above one group's measured value. Nitrogen moves the valence edge, and this design may miss by another amount.", "quench_ps": 14.1, "partly_crystallised": false, "strongest_bragg_peak_of_the_cations": 0.199, "barriers_ev": {"electrons": null, "holes": 0.167}, "r2scan_gap_at_one_k_point_ev": 2.017, "largest_force_left_ev_angstrom": 0.102, "structure_from_learned_potential": {"lattice_angstrom": [[9.567, 5.524, 0.0], [-9.567, 5.524, 0.0], [0.0, 0.0, 45.608]], "sites_fractional": [["Ga", 0.0001, 0.504, 0.6161], ["Ga", 0.1637, 0.8306, 0.6168], ["Ga", 0.0032, 0.0059, 0.6139], ["Ga", 0.1657, 0.3347, 0.6142], ["Ga", 0.3343, 0.6726, 0.6144], ["Ga", 0.3361, 0.1721, 0.6134], ["Ga", 0.5027, 0.5061, 0.6175], ["Ga", 0.6693, 0.8428, 0.6149], ["Ga", 0.5014, 0.007, 0.6167], ["Ga", 0.6694, 0.3415, 0.6162], ["Ga", 0.833, 0.6712, 0.6151], ["Ga", 0.8328, 0.1712, 0.6134], ["N", 0.1661, 0.6671, 0.6013], ["N", 0.3304, 0.9991, 0.6017], ["N", 0.1689, 0.17, 0.6001], ["N", 0.3343, 0.5036, 0.6025], ["N", 0.5007, 0.84, 0.6008], ["N", 0.5036, 0.3423, 0.6009], ["N", 0.668, 0.6741, 0.6013], ["N", 0.8362, 0.0052, 0.6005], ["N", 0.6652, 0.1721, 0.6009], ["N", 0.8369, 0.5069, 0.6011], ["N", 0.0013, 0.8367, 0.6015], ["N", 0.0004, 0.3389, 0.6008], ["Ga", 0.1662, 0.6665, 0.5584], ["Ga", 0.333, 0.9992, 0.5588], ["Ga", 0.1671, 0.1669, 0.5577], ["Ga", 0.3343, 0.5005, 0.5589], ["Ga", 0.5003, 0.8347, 0.5583], ["Ga", 0.5013, 0.3353, 0.5585], ["Ga", 0.6667, 0.6673, 0.5586], ["Ga", 0.8334, 0.0002, 0.5579], ["Ga", 0.6656, 0.1672, 0.5584], ["Ga", 0.8337, 0.5006, 0.5585], ["Ga", 0.0004, 0.8334, 0.5585], ["Ga", 0.0001, 0.3346, 0.5582], ["N", 0.0, 0.5, 0.5442], ["N", 0.1667, 0.8333, 0.5442], ["N", 0.0, 0.0, 0.5442], ["N", 0.1667, 0.3333, 0.5442], ["N", 0.3333, 0.6667, 0.5442], ["N", 0.3333, 0.1667, 0.5442], ["N", 0.5, 0.5, 0.5442], ["N", 0.6667, 0.8333, 0.5442], ["N", 0.5, 0.0, 0.5442], ["N", 0.6667, 0.3333, 0.5442], ["N", 0.8333, 0.6667, 0.5442], ["N", 0.8333, 0.1667, 0.5442], ["Ga", 0.0, 0.5, 0.5013], ["Ga", 0.1667, 0.8333, 0.5013], ["Ga", 0.0, 0.0, 0.5013], ["Ga", 0.1667, 0.3333, 0.5013], ["Ga", 0.3333, 0.6667, 0.5013], ["Ga", 0.3333, 0.1667, 0.5013], ["Ga", 0.5, 0.5, 0.5013], ["Ga", 0.6667, 0.8333, 0.5013], ["Ga", 0.5, 0.0, 0.5013], ["Ga", 0.6667, 0.3333, 0.5013], ["Ga", 0.8333, 0.6667, 0.5013], ["Ga", 0.8333, 0.1667, 0.5013], ["N", 0.1667, 0.6667, 0.4873], ["N", 0.3333, 1.0, 0.4873], ["N", 0.1667, 0.1667, 0.4873], ["N", 0.3333, 0.5, 0.4873], ["N", 0.5, 0.8333, 0.4873], ["N", 0.5, 0.3333, 0.4873], ["N", 0.6667, 0.6667, 0.4873], ["N", 0.8333, 1.0, 0.4873], ["N", 0.6667, 0.1667, 0.4873], ["N", 0.8333, 0.5, 0.4873], ["N", 0.0, 0.8333, 0.4873], ["N", 1.0, 0.3333, 0.4873], ["Ga", 0.1667, 0.6667, 0.4444], ["Ga", 0.3333, 1.0, 0.4444], ["Ga", 0.1667, 0.1667, 0.4444], ["Ga", 0.3333, 0.5, 0.4444], ["Ga", 0.5, 0.8333, 0.4444], ["Ga", 0.5, 0.3333, 0.4444], ["Ga", 0.6667, 0.6667, 0.4444], ["Ga", 0.8333, 1.0, 0.4444], ["Ga", 0.6667, 0.1667, 0.4444], ["Ga", 0.8333, 0.5, 0.4444], ["Ga", 0.0, 0.8333, 0.4444], ["Ga", 1.0, 0.3333, 0.4444], ["N", 0.0, 0.5, 0.4303], ["N", 0.1667, 0.8333, 0.4303], ["N", 0.0, 0.0, 0.4303], ["N", 0.1667, 0.3333, 0.4303], ["N", 0.3333, 0.6667, 0.4303], ["N", 0.3333, 0.1667, 0.4303], ["N", 0.5, 0.5, 0.4303], ["N", 0.6667, 0.8333, 0.4303], ["N", 0.5, 0.0, 0.4303], ["N", 0.6667, 0.3333, 0.4303], ["N", 0.8333, 0.6667, 0.4303], ["N", 0.8333, 0.1667, 0.4303], ["Ga", 0.0, 0.5, 0.3874], ["Ga", 0.1667, 0.8333, 0.3874], ["Ga", 0.0, 0.0, 0.3874], ["Ga", 0.1667, 0.3333, 0.3874], ["Ga", 0.3333, 0.6667, 0.3874], ["Ga", 0.3333, 0.1667, 0.3874], ["Ga", 0.5, 0.5, 0.3874], ["Ga", 0.6667, 0.8333, 0.3874], ["Ga", 0.5, 0.0, 0.3874], ["Ga", 0.6667, 0.3333, 0.3874], ["Ga", 0.8333, 0.6667, 0.3874], ["Ga", 0.8333, 0.1667, 0.3874], ["N", 0.1667, 0.6667, 0.3734], ["N", 0.3333, 1.0, 0.3734], ["N", 0.1667, 0.1667, 0.3734], ["N", 0.3333, 0.5, 0.3734], ["N", 0.5, 0.8333, 0.3734], ["N", 0.5, 0.3333, 0.3734], ["N", 0.6667, 0.6667, 0.3734], ["N", 0.8333, 1.0, 0.3734], ["N", 0.6667, 0.1667, 0.3734], ["N", 0.8333, 0.5, 0.3734], ["N", 0.0, 0.8333, 0.3734], ["N", 1.0, 0.3333, 0.3734], ["H", 0.3333, 1.0, 0.351], ["H", 0.1667, 0.1667, 0.351], ["H", 0.3333, 0.5, 0.351], ["H", 0.5, 0.8333, 0.351], ["H", 0.6667, 0.6667, 0.351], ["H", 0.6667, 0.1667, 0.351], ["H", 0.8333, 0.5, 0.351], ["H", 0.0, 0.8333, 0.351], ["H", 1.0, 0.3333, 0.351], ["Ga", 0.0005, 0.502, 0.9976], ["Ga", 0.167, 0.8338, 0.004], ["Ga", 0.0016, 0.9992, 0.0007], ["Ga", 0.1663, 0.3326, 0.0001], ["Ga", 0.3299, 0.6646, 0.0], ["Ga", 0.3323, 0.1663, 0.0006], ["Ga", 0.499, 0.5017, 0.998], ["Ga", 0.6646, 0.8329, 0.0004], ["Ga", 0.4993, 0.0006, 0.003], ["Ga", 0.6641, 0.3303, 0.0012], ["Ga", 0.8355, 0.6686, 0.0002], ["Ga", 0.8348, 0.1688, 0.0009], ["N", 0.1649, 0.6634, 0.0151], ["N", 0.3341, 0.0022, 0.0157], ["N", 0.1655, 0.1668, 0.0142], ["N", 0.3324, 0.4988, 0.0138], ["N", 0.4979, 0.8314, 0.0141], ["N", 0.4995, 0.3361, 0.0135], ["N", 0.6652, 0.6664, 0.0133], ["N", 0.8334, 0.9998, 0.0135], ["N", 0.6671, 0.1656, 0.0155], ["N", 0.8321, 0.4992, 0.0134], ["N", 0.9999, 0.8349, 0.0154], ["N", 0.0032, 0.3369, 0.0138], ["Ga", 0.1661, 0.6649, 0.0573], ["Ga", 0.3336, 0.0007, 0.058], ["Ga", 0.1666, 0.1669, 0.0571], ["Ga", 0.3335, 0.4997, 0.0567], ["Ga", 0.4996, 0.8325, 0.0572], ["Ga", 0.5001, 0.3344, 0.0567], ["Ga", 0.6661, 0.6661, 0.0565], ["Ga", 0.8334, 0.0001, 0.0568], ["Ga", 0.6672, 0.1669, 0.0577], ["Ga", 0.834, 0.5001, 0.0565], ["Ga", 0.9995, 0.8335, 0.0577], ["Ga", 0.0011, 0.3348, 0.0566], ["N", 0.0, 0.5, 0.071], ["N", 0.1667, 0.8333, 0.071], ["N", 0.0, 0.0, 0.071], ["N", 0.1667, 0.3333, 0.071], ["N", 0.3333, 0.6667, 0.071], ["N", 0.3333, 0.1667, 0.071], ["N", 0.5, 0.5, 0.071], ["N", 0.6667, 0.8333, 0.071], ["N", 0.5, 0.0, 0.071], ["N", 0.6667, 0.3333, 0.071], ["N", 0.8333, 0.6667, 0.071], ["N", 0.8333, 0.1667, 0.071], ["Ga", 0.0, 0.5, 0.1139], ["Ga", 0.1667, 0.8333, 0.1139], ["Ga", 0.0, 0.0, 0.1139], ["Ga", 0.1667, 0.3333, 0.1139], ["Ga", 0.3333, 0.6667, 0.1139], ["Ga", 0.3333, 0.1667, 0.1139], ["Ga", 0.5, 0.5, 0.1139], ["Ga", 0.6667, 0.8333, 0.1139], ["Ga", 0.5, 0.0, 0.1139], ["Ga", 0.6667, 0.3333, 0.1139], ["Ga", 0.8333, 0.6667, 0.1139], ["Ga", 0.8333, 0.1667, 0.1139], ["N", 0.1667, 0.6667, 0.1279], ["N", 0.3333, 1.0, 0.1279], ["N", 0.1667, 0.1667, 0.1279], ["N", 0.3333, 0.5, 0.1279], ["N", 0.5, 0.8333, 0.1279], ["N", 0.5, 0.3333, 0.1279], ["N", 0.6667, 0.6667, 0.1279], ["N", 0.8333, 1.0, 0.1279], ["N", 0.6667, 0.1667, 0.1279], ["N", 0.8333, 0.5, 0.1279], ["N", 0.0, 0.8333, 0.1279], ["N", 1.0, 0.3333, 0.1279], ["Ga", 0.1667, 0.6667, 0.1708], ["Ga", 0.3333, 1.0, 0.1708], ["Ga", 0.1667, 0.1667, 0.1708], ["Ga", 0.3333, 0.5, 0.1708], ["Ga", 0.5, 0.8333, 0.1708], ["Ga", 0.5, 0.3333, 0.1708], ["Ga", 0.6667, 0.6667, 0.1708], ["Ga", 0.8333, 1.0, 0.1708], ["Ga", 0.6667, 0.1667, 0.1708], ["Ga", 0.8333, 0.5, 0.1708], ["Ga", 0.0, 0.8333, 0.1708], ["Ga", 1.0, 0.3333, 0.1708], ["N", 0.0, 0.5, 0.1849], ["N", 0.1667, 0.8333, 0.1849], ["N", 0.0, 0.0, 0.1849], ["N", 0.1667, 0.3333, 0.1849], ["N", 0.3333, 0.6667, 0.1849], ["N", 0.3333, 0.1667, 0.1849], ["N", 0.5, 0.5, 0.1849], ["N", 0.6667, 0.8333, 0.1849], ["N", 0.5, 0.0, 0.1849], ["N", 0.6667, 0.3333, 0.1849], ["N", 0.8333, 0.6667, 0.1849], ["N", 0.8333, 0.1667, 0.1849], ["Ga", 0.0, 0.5, 0.2278], ["Ga", 0.1667, 0.8333, 0.2278], ["Ga", 0.0, 0.0, 0.2278], ["Ga", 0.1667, 0.3333, 0.2278], ["Ga", 0.3333, 0.6667, 0.2278], ["Ga", 0.3333, 0.1667, 0.2278], ["Ga", 0.5, 0.5, 0.2278], ["Ga", 0.6667, 0.8333, 0.2278], ["Ga", 0.5, 0.0, 0.2278], ["Ga", 0.6667, 0.3333, 0.2278], ["Ga", 0.8333, 0.6667, 0.2278], ["Ga", 0.8333, 0.1667, 0.2278], ["N", 0.1667, 0.6667, 0.2418], ["N", 0.3333, 1.0, 0.2418], ["N", 0.1667, 0.1667, 0.2418], ["N", 0.3333, 0.5, 0.2418], ["N", 0.5, 0.8333, 0.2418], ["N", 0.5, 0.3333, 0.2418], ["N", 0.6667, 0.6667, 0.2418], ["N", 0.8333, 1.0, 0.2418], ["N", 0.6667, 0.1667, 0.2418], ["N", 0.8333, 0.5, 0.2418], ["N", 0.0, 0.8333, 0.2418], ["N", 1.0, 0.3333, 0.2418], ["H", 0.3333, 1.0, 0.2642], ["H", 0.1667, 0.1667, 0.2642], ["H", 0.3333, 0.5, 0.2642], ["H", 0.5, 0.8333, 0.2642], ["H", 0.6667, 0.6667, 0.2642], ["H", 0.6667, 0.1667, 0.2642], ["H", 0.8333, 0.5, 0.2642], ["H", 0.0, 0.8333, 0.2642], ["H", 1.0, 0.3333, 0.2642], ["N", 0.2572, 0.9099, 0.8649], ["Ti", 0.0928, 0.6261, 0.6893], ["N", 0.7241, 0.1617, 0.801], ["O", 0.2095, 0.95, 0.753], ["N", 0.6596, 0.6694, 0.8609], ["N", 0.0706, 0.5754, 0.8614], ["O", 0.7166, 0.351, 0.8545], ["Al", 0.6636, 0.3145, 0.8928], ["Ti", 0.1577, 0.6911, 0.9409], ["N", 0.4873, 0.1473, 0.9052], ["Ti", 0.5023, 0.4861, 0.7314], ["O", 0.6637, 0.8508, 0.9589], ["Ti", 0.1483, 0.4023, 0.8028], ["O", 0.5176, 0.0764, 0.7493], ["Ti", 0.388, 0.321, 0.791], ["O", 0.2096, 0.4202, 0.8397], ["Ti", 0.1871, 0.1601, 0.9406], ["N", 0.3256, 0.6617, 0.9575], ["Ti", 0.261, 0.9645, 0.8238], ["Al", 0.8792, 0.6986, 0.7264], ["Ti", 0.3265, 0.5042, 0.9404], ["O", 0.8782, 0.7036, 0.7647], ["Ti", 0.6131, 0.258, 0.7317], ["Al", 0.3918, 0.2154, 0.8824], ["N", 0.0001, 0.8685, 0.7091], ["Ti", 0.8303, 0.3367, 0.9419], ["O", 0.3864, 0.8164, 0.759], ["O", 0.5921, 0.0586, 0.8603], ["O", 0.2525, 0.578, 0.7904], ["N", 0.992, 0.5127, 0.9554], ["O", 0.5041, 0.7564, 0.7051], ["O", 0.6491, 0.2911, 0.9607], ["Al", 0.0868, 0.0698, 0.7935], ["Ti", 0.8957, 0.7358, 0.8035], ["N", 0.5604, 0.8361, 0.7989], ["O", 0.8241, 0.0387, 0.7038], ["Al", 0.8559, 0.3036, 0.7752], ["O", 0.4186, 0.164, 0.8462], ["Ti", 0.484, 0.1795, 0.6769], ["O", 0.1638, 0.5566, 0.7224], ["O", 0.3659, 0.1905, 0.653], ["O", 0.8381, 0.5669, 0.8265], ["O", 0.056, 0.9139, 0.811], ["O", 0.1944, 0.7804, 0.8123], ["O", 0.9996, 0.996, 0.6553], ["N", 0.7623, 0.9544, 0.8529], ["O", 0.4772, 0.5139, 0.9574], ["O", 0.0091, 0.0082, 0.9587], ["Ti", 0.4874, 0.8528, 0.9402], ["Ti", 0.425, 0.9625, 0.8867], ["Al", 0.0865, 0.7504, 0.8737], ["O", 0.7625, 0.3588, 0.7544], ["Ti", 0.5682, 0.1487, 0.8304], ["O", 0.8423, 0.6869, 0.6567], ["Ti", 0.5844, 0.9995, 0.7783], ["O", 0.9716, 0.266, 0.754], ["Al", 0.8674, 0.6304, 0.9279], ["N", 0.442, 0.9936, 0.8082], ["O", 0.1683, 0.8183, 0.9643], ["O", 0.5421, 0.3877, 0.8809], ["O", 0.6478, 0.8605, 0.6554], ["O", 0.1299, 0.2867, 0.6531], ["O", 0.0107, 0.1625, 0.8104], ["O", 0.0942, 0.1782, 0.712], ["O", 0.2443, 0.1898, 0.903], ["Al", 0.3317, 0.8545, 0.6699], ["O", 0.9461, 0.599, 0.7083], ["N", 0.8286, 0.168, 0.655], ["Ti", 0.9956, 0.1598, 0.675], ["O", 0.2846, 0.8012, 0.7066], ["N", 0.5212, 0.6325, 0.7561], ["N", 0.6808, 0.1981, 0.7005], ["O", 0.9919, 0.4947, 0.6581], ["Al", 0.8354, 0.3292, 0.6743], ["O", 0.5518, 0.3555, 0.7046], ["Ti", 0.3472, 0.7618, 0.8047], ["O", 0.7017, 0.6133, 0.7133], ["Ti", 0.6438, 0.5006, 0.8478], ["O", 0.8001, 0.736, 0.9124], ["N", 0.7458, 0.7621, 0.808], ["O", 0.8479, 0.7038, 0.9611], ["Ti", 0.6857, 0.0392, 0.6788], ["N", 0.8579, 0.9886, 0.9074], ["O", 0.2419, 0.3402, 0.7793], ["Al", 0.5078, 0.7005, 0.6693], ["O", 0.3495, 0.7021, 0.6559], ["N", 0.6893, 0.3654, 0.6576], ["O", 0.2693, 0.1392, 0.8019], ["O", 0.961, 0.7993, 0.8636], ["O", 0.847, 0.2064, 0.9617], ["N", 0.5791, 0.9231, 0.9063], ["Ti", 0.8273, 0.8306, 0.8762], ["N", 0.3316, 0.4637, 0.72], ["Ti", 0.1249, 0.3707, 0.7227], ["Ti", 0.6676, 0.7889, 0.774], ["Ti", 0.8435, 0.1187, 0.8277], ["O", 0.9742, 0.4135, 0.8033], ["O", 0.3243, 0.8262, 0.9169], ["O", 0.2991, 0.5332, 0.9016], ["Ti", 0.7469, 0.0566, 0.8898], ["O", 0.9875, 0.328, 0.696], ["O", 0.7723, 0.2341, 0.9061], ["O", 0.0399, 0.7079, 0.9117], ["Ti", 0.6707, 0.5206, 0.675], ["N", 0.147, 0.8038, 0.6593], ["O", 0.1897, 0.3258, 0.9574], ["O", 0.5125, 0.4326, 0.8196], ["O", 0.4848, 0.3386, 0.7583], ["N", 0.3307, 0.1561, 0.9592], ["N", 0.5341, 0.5515, 0.6587], ["Ti", 0.2507, 0.5689, 0.8642], ["O", 0.7411, 0.9787, 0.759], ["O", 0.7743, 0.4586, 0.9156], ["N", 0.495, 0.0133, 0.6595], ["O", 0.021, 0.0371, 0.7577], ["O", 0.496, 0.0045, 0.9614], ["N", 0.3978, 0.7193, 0.8451], ["Al", 0.4858, 0.1512, 0.9454], ["Ti", 0.3765, 0.6605, 0.7325], ["Ti", 0.8304, 0.8784, 0.9395], ["O", 0.3521, 0.0737, 0.7075], ["Al", 0.3444, 0.9349, 0.7355], ["O", 0.8912, 0.2546, 0.8531], ["Ti", 0.6066, 0.7808, 0.8367], ["Al", 0.0001, 0.842, 0.6694], ["Ti", 0.915, 0.4479, 0.8406], ["Ti", 0.1418, 0.0197, 0.7263], ["Al", 0.9063, 0.0858, 0.7392]]}, "structure_after_r2scan": {"lattice_angstrom": [[9.567, 5.524, 0.0], [-9.567, 5.524, 0.0], [0.0, 0.0, 45.608]], "sites_fractional": [["Ga", 0.0004, 0.5027, 0.617], ["Ga", 0.1629, 0.8287, 0.6161], ["Ga", 0.0021, 0.0025, 0.6135], ["Ga", 0.1644, 0.3314, 0.6144], ["Ga", 0.3337, 0.6698, 0.6142], ["Ga", 0.3362, 0.1693, 0.6136], ["Ga", 0.5019, 0.5028, 0.6173], ["Ga", 0.6678, 0.8393, 0.6151], ["Ga", 0.5007, 0.0037, 0.6165], ["Ga", 0.6695, 0.3387, 0.6161], ["Ga", 0.8323, 0.6685, 0.6149], ["Ga", 0.8321, 0.1683, 0.6132], ["N", 0.1656, 0.6643, 0.6012], ["N", 0.331, 0.9977, 0.6014], ["N", 0.1687, 0.1674, 0.6002], ["N", 0.3331, 0.5005, 0.6025], ["N", 0.5004, 0.8371, 0.6007], ["N", 0.5033, 0.3394, 0.6009], ["N", 0.6674, 0.6715, 0.6013], ["N", 0.8348, 0.0019, 0.6005], ["N", 0.6647, 0.1693, 0.6008], ["N", 0.8372, 0.5047, 0.6012], ["N", 0.9999, 0.8341, 0.601], ["N", 0.0001, 0.3373, 0.601], ["Ga", 0.166, 0.6659, 0.5585], ["Ga", 0.3332, 0.9992, 0.5587], ["Ga", 0.1672, 0.1667, 0.5578], ["Ga", 0.3339, 0.5001, 0.5589], ["Ga", 0.5003, 0.8345, 0.5583], ["Ga", 0.5012, 0.335, 0.5585], ["Ga", 0.6667, 0.6673, 0.5587], ["Ga", 0.8331, 0.9997, 0.5579], ["Ga", 0.6655, 0.1669, 0.5584], ["Ga", 0.8341, 0.5004, 0.5586], ["Ga", 0.0001, 0.833, 0.5583], ["Ga", 0.0002, 0.3347, 0.5584], ["N", 0.0, 0.5, 0.5442], ["N", 0.1667, 0.8333, 0.5442], ["N", 0.0, 0.0, 0.5442], ["N", 0.1667, 0.3333, 0.5442], ["N", 0.3333, 0.6667, 0.5442], ["N", 0.3333, 0.1667, 0.5442], ["N", 0.5, 0.5, 0.5442], ["N", 0.6667, 0.8333, 0.5442], ["N", 0.5, 0.0, 0.5442], ["N", 0.6667, 0.3333, 0.5442], ["N", 0.8333, 0.6667, 0.5442], ["N", 0.8333, 0.1667, 0.5442], ["Ga", 0.0, 0.5, 0.5013], ["Ga", 0.1667, 0.8333, 0.5013], ["Ga", 0.0, 0.0, 0.5013], ["Ga", 0.1667, 0.3333, 0.5013], ["Ga", 0.3333, 0.6667, 0.5013], ["Ga", 0.3333, 0.1667, 0.5013], ["Ga", 0.5, 0.5, 0.5013], ["Ga", 0.6667, 0.8333, 0.5013], ["Ga", 0.5, 0.0, 0.5013], ["Ga", 0.6667, 0.3333, 0.5013], ["Ga", 0.8333, 0.6667, 0.5013], ["Ga", 0.8333, 0.1667, 0.5013], ["N", 0.1667, 0.6667, 0.4873], ["N", 0.3333, 1.0, 0.4873], ["N", 0.1667, 0.1667, 0.4873], ["N", 0.3333, 0.5, 0.4873], ["N", 0.5, 0.8333, 0.4873], ["N", 0.5, 0.3333, 0.4873], ["N", 0.6667, 0.6667, 0.4873], ["N", 0.8333, 1.0, 0.4873], ["N", 0.6667, 0.1667, 0.4873], ["N", 0.8333, 0.5, 0.4873], ["N", 0.0, 0.8333, 0.4873], ["N", 1.0, 0.3333, 0.4873], ["Ga", 0.1667, 0.6667, 0.4444], ["Ga", 0.3333, 1.0, 0.4444], ["Ga", 0.1667, 0.1667, 0.4444], ["Ga", 0.3333, 0.5, 0.4444], ["Ga", 0.5, 0.8333, 0.4444], ["Ga", 0.5, 0.3333, 0.4444], ["Ga", 0.6667, 0.6667, 0.4444], ["Ga", 0.8333, 1.0, 0.4444], ["Ga", 0.6667, 0.1667, 0.4444], ["Ga", 0.8333, 0.5, 0.4444], ["Ga", 0.0, 0.8333, 0.4444], ["Ga", 1.0, 0.3333, 0.4444], ["N", 0.0, 0.5, 0.4303], ["N", 0.1667, 0.8333, 0.4303], ["N", 0.0, 0.0, 0.4303], ["N", 0.1667, 0.3333, 0.4303], ["N", 0.3333, 0.6667, 0.4303], ["N", 0.3333, 0.1667, 0.4303], ["N", 0.5, 0.5, 0.4303], ["N", 0.6667, 0.8333, 0.4303], ["N", 0.5, 0.0, 0.4303], ["N", 0.6667, 0.3333, 0.4303], ["N", 0.8333, 0.6667, 0.4303], ["N", 0.8333, 0.1667, 0.4303], ["Ga", 0.0, 0.5, 0.3874], ["Ga", 0.1667, 0.8333, 0.3874], ["Ga", 0.0, 0.0, 0.3874], ["Ga", 0.1667, 0.3333, 0.3874], ["Ga", 0.3333, 0.6667, 0.3874], ["Ga", 0.3333, 0.1667, 0.3874], ["Ga", 0.5, 0.5, 0.3874], ["Ga", 0.6667, 0.8333, 0.3874], ["Ga", 0.5, 0.0, 0.3874], ["Ga", 0.6667, 0.3333, 0.3874], ["Ga", 0.8333, 0.6667, 0.3874], ["Ga", 0.8333, 0.1667, 0.3874], ["N", 0.1667, 0.6667, 0.3734], ["N", 0.3333, 1.0, 0.3734], ["N", 0.1667, 0.1667, 0.3734], ["N", 0.3333, 0.5, 0.3734], ["N", 0.5, 0.8333, 0.3734], ["N", 0.5, 0.3333, 0.3734], ["N", 0.6667, 0.6667, 0.3734], ["N", 0.8333, 1.0, 0.3734], ["N", 0.6667, 0.1667, 0.3734], ["N", 0.8333, 0.5, 0.3734], ["N", 0.0, 0.8333, 0.3734], ["N", 1.0, 0.3333, 0.3734], ["H", 0.3333, 1.0, 0.351], ["H", 0.1667, 0.1667, 0.351], ["H", 0.3333, 0.5, 0.351], ["H", 0.5, 0.8333, 0.351], ["H", 0.6667, 0.6667, 0.351], ["H", 0.6667, 0.1667, 0.351], ["H", 0.8333, 0.5, 0.351], ["H", 0.0, 0.8333, 0.351], ["H", 1.0, 0.3333, 0.351], ["Ga", 0.9993, 0.4994, 0.9973], ["Ga", 0.1669, 0.8317, 0.0033], ["Ga", 0.0014, 0.997, 0.0001], ["Ga", 0.1666, 0.3302, 0.9997], ["Ga", 0.3295, 0.6617, 0.9998], ["Ga", 0.3321, 0.164, 0.0002], ["Ga", 0.4998, 0.5, 0.9978], ["Ga", 0.6652, 0.8308, 0.9999], ["Ga", 0.4997, 0.9981, 0.0026], ["Ga", 0.6638, 0.3278, 0.0008], ["Ga", 0.8352, 0.6658, 0.0004], ["Ga", 0.8348, 0.167, 0.0008], ["N", 0.1646, 0.6617, 0.0148], ["N", 0.3343, 0.9998, 0.0154], ["N", 0.1654, 0.1646, 0.014], ["N", 0.3327, 0.4965, 0.0137], ["N", 0.4984, 0.8294, 0.0139], ["N", 0.4995, 0.3339, 0.0133], ["N", 0.6655, 0.6647, 0.0134], ["N", 0.8339, 0.998, 0.0133], ["N", 0.6669, 0.1635, 0.0153], ["N", 0.8314, 0.4961, 0.0134], ["N", 0.0003, 0.8333, 0.0152], ["N", 0.0037, 0.3351, 0.0136], ["Ga", 0.166, 0.6648, 0.0571], ["Ga", 0.3336, 0.0004, 0.0577], ["Ga", 0.1664, 0.1666, 0.0569], ["Ga", 0.3334, 0.4994, 0.0565], ["Ga", 0.4996, 0.8323, 0.057], ["Ga", 0.5001, 0.3342, 0.0565], ["Ga", 0.666, 0.6659, 0.0564], ["Ga", 0.8335, 0.9998, 0.0566], ["Ga", 0.6671, 0.1666, 0.0576], ["Ga", 0.8337, 0.4996, 0.0565], ["Ga", 0.9997, 0.8335, 0.0575], ["Ga", 0.0013, 0.3347, 0.0564], ["N", 0.0, 0.5, 0.071], ["N", 0.1667, 0.8333, 0.071], ["N", 0.0, 0.0, 0.071], ["N", 0.1667, 0.3333, 0.071], ["N", 0.3333, 0.6667, 0.071], ["N", 0.3333, 0.1667, 0.071], ["N", 0.5, 0.5, 0.071], ["N", 0.6667, 0.8333, 0.071], ["N", 0.5, 0.0, 0.071], ["N", 0.6667, 0.3333, 0.071], ["N", 0.8333, 0.6667, 0.071], ["N", 0.8333, 0.1667, 0.071], ["Ga", 0.0, 0.5, 0.1139], ["Ga", 0.1667, 0.8333, 0.1139], ["Ga", 0.0, 0.0, 0.1139], ["Ga", 0.1667, 0.3333, 0.1139], ["Ga", 0.3333, 0.6667, 0.1139], ["Ga", 0.3333, 0.1667, 0.1139], ["Ga", 0.5, 0.5, 0.1139], ["Ga", 0.6667, 0.8333, 0.1139], ["Ga", 0.5, 0.0, 0.1139], ["Ga", 0.6667, 0.3333, 0.1139], ["Ga", 0.8333, 0.6667, 0.1139], ["Ga", 0.8333, 0.1667, 0.1139], ["N", 0.1667, 0.6667, 0.1279], ["N", 0.3333, 1.0, 0.1279], ["N", 0.1667, 0.1667, 0.1279], ["N", 0.3333, 0.5, 0.1279], ["N", 0.5, 0.8333, 0.1279], ["N", 0.5, 0.3333, 0.1279], ["N", 0.6667, 0.6667, 0.1279], ["N", 0.8333, 1.0, 0.1279], ["N", 0.6667, 0.1667, 0.1279], ["N", 0.8333, 0.5, 0.1279], ["N", 0.0, 0.8333, 0.1279], ["N", 1.0, 0.3333, 0.1279], ["Ga", 0.1667, 0.6667, 0.1708], ["Ga", 0.3333, 1.0, 0.1708], ["Ga", 0.1667, 0.1667, 0.1708], ["Ga", 0.3333, 0.5, 0.1708], ["Ga", 0.5, 0.8333, 0.1708], ["Ga", 0.5, 0.3333, 0.1708], ["Ga", 0.6667, 0.6667, 0.1708], ["Ga", 0.8333, 1.0, 0.1708], ["Ga", 0.6667, 0.1667, 0.1708], ["Ga", 0.8333, 0.5, 0.1708], ["Ga", 0.0, 0.8333, 0.1708], ["Ga", 1.0, 0.3333, 0.1708], ["N", 0.0, 0.5, 0.1849], ["N", 0.1667, 0.8333, 0.1849], ["N", 0.0, 0.0, 0.1849], ["N", 0.1667, 0.3333, 0.1849], ["N", 0.3333, 0.6667, 0.1849], ["N", 0.3333, 0.1667, 0.1849], ["N", 0.5, 0.5, 0.1849], ["N", 0.6667, 0.8333, 0.1849], ["N", 0.5, 0.0, 0.1849], ["N", 0.6667, 0.3333, 0.1849], ["N", 0.8333, 0.6667, 0.1849], ["N", 0.8333, 0.1667, 0.1849], ["Ga", 0.0, 0.5, 0.2278], ["Ga", 0.1667, 0.8333, 0.2278], ["Ga", 0.0, 0.0, 0.2278], ["Ga", 0.1667, 0.3333, 0.2278], ["Ga", 0.3333, 0.6667, 0.2278], ["Ga", 0.3333, 0.1667, 0.2278], ["Ga", 0.5, 0.5, 0.2278], ["Ga", 0.6667, 0.8333, 0.2278], ["Ga", 0.5, 0.0, 0.2278], ["Ga", 0.6667, 0.3333, 0.2278], ["Ga", 0.8333, 0.6667, 0.2278], ["Ga", 0.8333, 0.1667, 0.2278], ["N", 0.1667, 0.6667, 0.2418], ["N", 0.3333, 1.0, 0.2418], ["N", 0.1667, 0.1667, 0.2418], ["N", 0.3333, 0.5, 0.2418], ["N", 0.5, 0.8333, 0.2418], ["N", 0.5, 0.3333, 0.2418], ["N", 0.6667, 0.6667, 0.2418], ["N", 0.8333, 1.0, 0.2418], ["N", 0.6667, 0.1667, 0.2418], ["N", 0.8333, 0.5, 0.2418], ["N", 0.0, 0.8333, 0.2418], ["N", 1.0, 0.3333, 0.2418], ["H", 0.3333, 1.0, 0.2642], ["H", 0.1667, 0.1667, 0.2642], ["H", 0.3333, 0.5, 0.2642], ["H", 0.5, 0.8333, 0.2642], ["H", 0.6667, 0.6667, 0.2642], ["H", 0.6667, 0.1667, 0.2642], ["H", 0.8333, 0.5, 0.2642], ["H", 0.0, 0.8333, 0.2642], ["H", 1.0, 0.3333, 0.2642], ["N", 0.2508, 0.8849, 0.8642], ["Ti", 0.0978, 0.6169, 0.692], ["N", 0.7213, 0.1339, 0.8006], ["O", 0.206, 0.9231, 0.7525], ["N", 0.6488, 0.6505, 0.8627], ["N", 0.0658, 0.5543, 0.8613], ["O", 0.7169, 0.3349, 0.8541], ["Al", 0.6637, 0.3043, 0.8921], ["Ti", 0.1592, 0.6868, 0.9409], ["N", 0.4862, 0.1371, 0.9048], ["Ti", 0.497, 0.455, 0.7314], ["O", 0.6634, 0.8431, 0.9585], ["Ti", 0.1466, 0.3814, 0.8032], ["O", 0.5222, 0.049, 0.7485], ["Ti", 0.387, 0.2957, 0.7919], ["O", 0.2072, 0.4023, 0.8401], ["Ti", 0.1878, 0.1547, 0.9401], ["N", 0.3221, 0.6533, 0.9575], ["Ti", 0.2577, 0.9385, 0.8234], ["Al", 0.8766, 0.6926, 0.726], ["Ti", 0.3279, 0.499, 0.9404], ["O", 0.8481, 0.7108, 0.7637], ["Ti", 0.6077, 0.2345, 0.732], ["Al", 0.3928, 0.2055, 0.8818], ["N", 0.9995, 0.8609, 0.7087], ["Ti", 0.8284, 0.3293, 0.9413], ["O", 0.386, 0.7942, 0.7586], ["O", 0.5876, 0.038, 0.8601], ["O", 0.2502, 0.5534, 0.7879], ["N", 0.9883, 0.5088, 0.955], ["O", 0.491, 0.7281, 0.7064], ["O", 0.6482, 0.2856, 0.9604], ["Al", 0.0879, 0.0514, 0.7939], ["Ti", 0.8904, 0.7158, 0.804], ["N", 0.5603, 0.8071, 0.798], ["O", 0.8204, 0.0272, 0.7035], ["Al", 0.8508, 0.2788, 0.7753], ["O", 0.4172, 0.1417, 0.8466], ["Ti", 0.4851, 0.1713, 0.6769], ["O", 0.1714, 0.5432, 0.7222], ["O", 0.3667, 0.1828, 0.6532], ["O", 0.8374, 0.5429, 0.8243], ["O", 0.0485, 0.892, 0.8108], ["O", 0.1902, 0.7571, 0.8104], ["O", 0.9956, 0.9881, 0.6548], ["N", 0.7556, 0.9322, 0.8525], ["O", 0.4793, 0.5093, 0.9573], ["O", 0.0096, 0.0038, 0.9582], ["Ti", 0.487, 0.8473, 0.9395], ["Ti", 0.4233, 0.953, 0.886], ["Al", 0.079, 0.7279, 0.8732], ["O", 0.7565, 0.3355, 0.7552], ["Ti", 0.563, 0.1231, 0.8293], ["O", 0.8406, 0.6787, 0.6564], ["Ti", 0.5882, 0.9679, 0.7775], ["O", 0.9669, 0.2439, 0.7539], ["Al", 0.8694, 0.6193, 0.9289], ["N", 0.439, 0.9684, 0.8077], ["O", 0.1694, 0.8158, 0.9637], ["O", 0.5437, 0.3752, 0.8792], ["O", 0.6436, 0.8524, 0.6558], ["O", 0.1263, 0.2788, 0.6531], ["O", 0.0093, 0.1405, 0.8108], ["O", 0.0859, 0.1629, 0.7117], ["O", 0.2456, 0.182, 0.9027], ["Al", 0.3272, 0.8477, 0.669], ["O", 0.955, 0.5949, 0.712], ["N", 0.8279, 0.1618, 0.6546], ["Ti", 0.9931, 0.149, 0.6747], ["O", 0.2753, 0.792, 0.7054], ["N", 0.5266, 0.606, 0.7562], ["N", 0.6803, 0.1878, 0.7002], ["O", 0.9922, 0.491, 0.6591], ["Al", 0.8359, 0.3228, 0.6743], ["O", 0.5537, 0.3432, 0.705], ["Ti", 0.3432, 0.7385, 0.8032], ["O", 0.7035, 0.5999, 0.7119], ["Ti", 0.6488, 0.4904, 0.8466], ["O", 0.8045, 0.7264, 0.9126], ["N", 0.7352, 0.7249, 0.8113], ["O", 0.8485, 0.6961, 0.9614], ["Ti", 0.6856, 0.0326, 0.6785], ["N", 0.8567, 0.9766, 0.9064], ["O", 0.2405, 0.3142, 0.7814], ["Al", 0.5038, 0.6915, 0.6697], ["O", 0.3489, 0.6972, 0.6556], ["N", 0.688, 0.3565, 0.6576], ["O", 0.268, 0.1123, 0.802], ["O", 0.9467, 0.7657, 0.8619], ["O", 0.8464, 0.2012, 0.9616], ["N", 0.5779, 0.9146, 0.9059], ["Ti", 0.8187, 0.8072, 0.8755], ["N", 0.3259, 0.4345, 0.7225], ["Ti", 0.1173, 0.3526, 0.7234], ["Ti", 0.68, 0.7576, 0.7737], ["Ti", 0.8413, 0.0959, 0.8277], ["O", 0.9699, 0.3864, 0.8036], ["O", 0.3246, 0.8188, 0.9168], ["O", 0.2988, 0.5248, 0.9018], ["Ti", 0.7496, 0.0476, 0.8889], ["O", 0.9839, 0.3185, 0.6965], ["O", 0.7699, 0.2236, 0.9061], ["O", 0.0397, 0.6966, 0.9115], ["Ti", 0.6683, 0.5121, 0.6746], ["N", 0.1473, 0.8036, 0.658], ["O", 0.1901, 0.321, 0.9572], ["O", 0.5152, 0.413, 0.8191], ["O", 0.4767, 0.3072, 0.7584], ["N", 0.3311, 0.1521, 0.9588], ["N", 0.5319, 0.5439, 0.6584], ["Ti", 0.2463, 0.5518, 0.8641], ["O", 0.7477, 0.949, 0.7591], ["O", 0.774, 0.4495, 0.915], ["N", 0.4943, 0.0062, 0.6594], ["O", 0.0316, 0.0267, 0.7575], ["O", 0.4955, 0.9988, 0.9611], ["N", 0.3911, 0.6979, 0.8436], ["Al", 0.4854, 0.1447, 0.945], ["Ti", 0.3789, 0.6313, 0.7357], ["Ti", 0.8304, 0.8697, 0.9388], ["O", 0.3593, 0.0665, 0.7091], ["Al", 0.3464, 0.9156, 0.7357], ["O", 0.8822, 0.2258, 0.8545], ["Ti", 0.5976, 0.7599, 0.8369], ["Al", 0.9996, 0.8347, 0.6689], ["Ti", 0.9112, 0.4251, 0.8404], ["Ti", 0.1469, 0.004, 0.7268], ["Al", 0.91, 0.065, 0.7383]]}, "definitions": "The barrier for holes is the channel's valence edge less the insulator's, and that for electrons is the insulator's conduction edge less the channel's. By our own rule, the glass's valence edge passes over one filled level for every 20 anions, which in oxides usually puts it 0.2 to 0.7 eV under the highest, and with nitrogen can put it further. Its conduction edge passes over up to as many empty levels that are spread over fewer than ten atoms.", "run_times": ["r²SCAN and HSE06 on the channel's crystal (4 atoms): 11 s on 16 vCPUs (Intel Xeon).", "melt, quench and vibrations of the glass with PET-MAD, 6 runs (112 atoms): 1,492 to 2,085 s each on 4 vCPUs (AMD EPYC, Intel Xeon).", "r²SCAN relaxation of the glass in the DFT code, 6 runs (112 atoms): 224 to 932 s each on 16 vCPUs (Intel Xeon).", "levels of the glass in the DFT code, once with HSE06 and twice with dielectric-dependent PBE0, 6 runs (112 atoms): 419 to 773 s each on 16 vCPUs (Intel Xeon).", "melt and quench of the insulator on the channel with PET-MAD, 10 runs (296 atoms): 1,299 to 1,741 s each on 16 vCPUs (AMD EPYC).", "r²SCAN relaxation of the stack in the DFT code, 10 runs (386 atoms): 446 to 1,219 s each on 16 vCPUs (Intel Xeon)."]}